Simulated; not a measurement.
{"formula": "PbZrO3", "space_group": "Cm", "property": "Raman spectrum", "method": {"name": "harmonic modes at Γ, from force constants, Born charges and Raman tensors by perturbation theory in r²SCAN, with Placzek's formula for a powder's areas at 532 nm and 300 K, off resonance", "program": "The DFT code, with our own scripts for the modes, their symmetries and their areas", "known_error": "In our tests on 40 insulators, half of 110 measured Raman lines were met within 1.4%, and nine in ten within 7%; the line of largest area was the one that is measured strongest in 8 of 10 crystals (whose spectra we took from memory), and no efficiency was set against a measured one."}, "notes": ["Strongest means of largest area. Widths aren't calculated, and a narrow line may stand taller.", "Only a few kinds of bond are examined in naming a mode's motion, so it may also stretch others.", "Polar modes are given at their transverse frequencies, with only the Raman area that is scattered within about 15 cm⁻¹ of those. Their longitudinal and oblique waves scatter at other frequencies, and are left out of the lines, the total and the shares.", "The vibrations are calculated without spin–orbit coupling, which can shift them with such heavy atoms.", "Stability away from Γ wasn't calculated.", "The remaining notes are on the crystal's structure and ground state.", "The gap in r²SCAN is typically 20 to 30% too narrow, by our tests.", "With spin–orbit coupling a gap in r²SCAN is usually too narrow, so it needn't be nearer the real one than the gap without."], "caution": "Some of these results are doubtful; see the notes after them.", "structure": {"cell": {"a": 8.39, "b": 8.267, "c": 4.203, "beta": 90.6}, "sites": [["Pb", "2a", 0, 0, 0], ["Pb", "2a", 0.4837, 0, 0.9485], ["Zr", "4b", 0.2133, 0.2505, 0.5209], ["O", "2a", 0.1613, 0, 0.5526], ["O", "2a", 0.7129, 0, 0.5795], ["O", "4b", 0.1873, 0.233, 0.0392], ["O", "4b", 0.4516, 0.2193, 0.5635]], "relaxed_in": "r²SCAN", "starting_structure": "a calculated one from the Materials Project"}, "values": {"lines_allowed_by_symmetry": 27, "strongest_line_cm-1": 112, "strongest_line_percent_of_area": 13, "strongest_line_efficiency_1e-9_per_cm_per_sr": 170, "total_efficiency_1e-9_per_cm_per_sr": 1300, "lines": [{"frequency_cm-1": 6, "symmetry": "A″", "area_percent_of_strongest": null, "kinetic_energy_and_motion": "Pb 59%, O 30%"}, {"frequency_cm-1": 45, "symmetry": "A′", "area_percent_of_strongest": null, "kinetic_energy_and_motion": "Pb 95%"}, {"frequency_cm-1": 57, "symmetry": "A″", "area_percent_of_strongest": 52, "kinetic_energy_and_motion": "Pb 68%, O 21%"}, {"frequency_cm-1": 65, "symmetry": "A′", "area_percent_of_strongest": 36, "kinetic_energy_and_motion": "Pb 81%"}, {"frequency_cm-1": 98, "symmetry": "A′", "area_percent_of_strongest": 80, "kinetic_energy_and_motion": "Pb 49%, O 32%, Zr 18%"}, {"frequency_cm-1": 112, "symmetry": "A′", "area_percent_of_strongest": 100, "kinetic_energy_and_motion": "O 54%, Pb 26%, Zr 20%"}, {"frequency_cm-1": 144, "symmetry": "A″", "area_percent_of_strongest": "<1", "kinetic_energy_and_motion": "Zr 96%"}, {"frequency_cm-1": 164, "symmetry": "A′", "area_percent_of_strongest": 66, "kinetic_energy_and_motion": "O 49%, Zr 32%, Pb 19%"}, {"frequency_cm-1": 176, "symmetry": "A′", "area_percent_of_strongest": 19, "kinetic_energy_and_motion": "O 88%"}, {"frequency_cm-1": 191, "symmetry": "A″", "area_percent_of_strongest": 21, "kinetic_energy_and_motion": "O 48%, Zr 47%"}, {"frequency_cm-1": 215, "symmetry": "A′", "area_percent_of_strongest": 7, "kinetic_energy_and_motion": "O 57%, Zr 41%"}, {"frequency_cm-1": 224, "symmetry": "A″", "area_percent_of_strongest": 18, "kinetic_energy_and_motion": "O 58%, Zr 40%"}, {"frequency_cm-1": 227, "symmetry": "A″", "area_percent_of_strongest": 32, "kinetic_energy_and_motion": "O 95%"}, {"frequency_cm-1": 234, "symmetry": "A′", "area_percent_of_strongest": 35, "kinetic_energy_and_motion": "O 83%, Zr 16%"}, {"frequency_cm-1": 256, "symmetry": "A′", "area_percent_of_strongest": 98, "kinetic_energy_and_motion": "O 79%, Zr 20%"}, {"frequency_cm-1": 267, "symmetry": "A′", "area_percent_of_strongest": 36, "kinetic_energy_and_motion": "O 87%"}, {"frequency_cm-1": 280, "symmetry": "A″", "area_percent_of_strongest": 12, "kinetic_energy_and_motion": "O 91%"}, {"frequency_cm-1": 309, "symmetry": "A″", "area_percent_of_strongest": 7, "kinetic_energy_and_motion": "O 53%, Zr 42%"}, {"frequency_cm-1": 315, "symmetry": "A′", "area_percent_of_strongest": 18, "kinetic_energy_and_motion": "O 81%, Zr 17%"}, {"frequency_cm-1": 330, "symmetry": "A′", "area_percent_of_strongest": 9, "kinetic_energy_and_motion": "O 52%, Zr 44%"}, {"frequency_cm-1": 418, "symmetry": "A′", "area_percent_of_strongest": 6, "kinetic_energy_and_motion": "O 99%"}, {"frequency_cm-1": 487, "symmetry": "A″", "area_percent_of_strongest": 8, "kinetic_energy_and_motion": "O 96%; stretches Zr–O"}, {"frequency_cm-1": 494, "symmetry": "A′", "area_percent_of_strongest": 6, "kinetic_energy_and_motion": "O 97%; stretches Zr–O"}, {"frequency_cm-1": 510, "symmetry": "A″", "area_percent_of_strongest": 31, "kinetic_energy_and_motion": "O 97%; stretches Zr–O"}, {"frequency_cm-1": 534, "symmetry": "A′", "area_percent_of_strongest": 63, "kinetic_energy_and_motion": "O 98%; stretches Zr–O"}, {"frequency_cm-1": 554, "symmetry": "A″", "area_percent_of_strongest": 5, "kinetic_energy_and_motion": "O 95%; stretches Zr–O"}, {"frequency_cm-1": 758, "symmetry": "A″", "area_percent_of_strongest": "<1", "kinetic_energy_and_motion": "O 99%; stretches Zr–O"}], "optical_modes_by_where_symmetry_allows_them": {"Raman and infrared": "15A′ + 12A″"}, "mean_electronic_permittivity": 5.51}, "measured": ["Measured on PbZrO3 (Pbam): electronic permittivity 4.8."], "ground_state": {"method": "r²SCAN", "program": "dft", "energy_above_hull_meV_per_atom": 38, "magnetic_order": "none"}, "notes_on_the_results": {"notes": ["Its lines under 50 cm⁻¹ aren't counted among the strongest, in the shares or in the efficiencies. They lie close to the laser's own line, and their areas go nearly as the inverse square of an unsure frequency. As calculated, and in percent of the strongest line above 50 cm⁻¹, those areas are 2735 at 6 and 75 at 45 cm⁻¹.", "The line at 256 cm⁻¹ is 98% as strong as the strongest, so a small error could make them change places.", "In the vibration at 112 cm⁻¹, with the largest move of an atom taken as 0.1 Å, the first-order changes of length include −0.03 to +0.09 Å for Pb–O (2.33 to 2.68 Å long, and changing most at 2.48).", "For the three strongest lines above 50 cm⁻¹, the sites with at least 15% of the kinetic energy are: O2 (22%), O4 (21%), Zr (20%) and Pb1 (19%) in the A′ line at 112 cm⁻¹; O4 (43%), Zr (20%) and O3 (18%) in the A′ line at 256 cm⁻¹; Pb2 (36%) and Zr (18%) in the A′ line at 98 cm⁻¹. An element's sites are numbered in the structure's order.", "The lowest frequency is too near zero to tell whether the crystal would distort, since for such a vibration a real one under 20 cm⁻¹ can't be told from an imaginary one.", "The polar mode at 6 cm⁻¹ is so soft that a small error in the forces would move it far.", "The remaining notes are on the crystal's structure and ground state.", "The crystal's relaxation began in space group Pm with 20 atoms in the primitive cell, and ended within 0.03 Å of the higher symmetry of space group Cm."]}, "run_times": {"this_property": ["r²SCAN DFPT Γ-point phonons, permittivity and Born charges with their ground state (10 atoms, 64 k-points, further k-points of its own for the field's response): 25 s on 16 vCPUs (AMD EPYC).", "r²SCAN DFPT Γ-point phonons with their ground state (10 atoms, 216 k-points): 41 s on 16 vCPUs (AMD EPYC).", "r²SCAN DFPT Raman tensors and χ⁽²⁾ with their ground state (10 atoms, 36 k-points, 175-point k-mesh for the density and further k-points of its own for the field's response): 2.3 min on 16 vCPUs (AMD EPYC).", "Together these used 54 vCPU-minutes."]}}